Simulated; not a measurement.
{"formula": "Bi6MgO7(PO4)2", "space_group": "C2", "property": "band gap under pressure", "method": {"name": "r²SCAN, from cells of slightly less and more volume with the shape and atoms relaxed, at 0 K", "program": "dft", "known_error": "In our tests of r²SCAN on nine mostly stiff crystals without moments, the gap's dE/d ln V was on average 1.0 eV from the measured one and its dE/dP 7 meV per GPa, though a soft crystal's error per GPa can be many times that."}, "notes": ["The slopes leave out spin–orbit coupling, which can change them.", "The remaining notes are on the crystal's structure and ground state.", "With spin–orbit coupling a gap in r²SCAN is usually too narrow, so it needn't be nearer the real one than the gap without."], "caution": "Some of these results are doubtful; see the notes after them.", "values": {"gap_slope_with_pressure_meV_per_GPa": null, "gap_slope_with_log_volume_eV": null, "least_direct_gap_slope_with_log_volume_eV": -2.65, "hydrostatic_bulk_modulus_GPa": 53.0}, "structure": {"cell": {"a": 15.386, "b": 5.468, "c": 16.961, "beta": 104.05}, "sites": [["Bi", "4c", 0.0273, 0, 0.7416], ["Bi", "4c", 0.0306, 0.4316, 0.407], ["Bi", "4c", 0.068, 0.433, 0.9214], ["Bi", "4c", 0.0977, 0.9321, 0.0868], ["Bi", "4c", 0.1474, 0.4662, 0.2397], ["Bi", "4c", 0.21, 0.9065, 0.3896], ["Mg", "4c", 0.1831, 0.4687, 0.7588], ["P", "4c", 0.1374, 0.8426, 0.5857], ["P", "4c", 0.2133, 0.959, 0.893], ["O", "2a", 0, 0.2075, 0], ["O", "2a", 0, 0.713, 0], ["O", "4c", 0.0213, 0.1712, 0.1601], ["O", "4c", 0.0371, 0.6647, 0.1598], ["O", "4c", 0.0403, 0.8199, 0.5969], ["O", "4c", 0.0623, 0.363, 0.7053], ["O", "4c", 0.0957, 0.1501, 0.3394], ["O", "4c", 0.1031, 0.6349, 0.3404], ["O", "4c", 0.1486, 0.6929, 0.5117], ["O", "4c", 0.1611, 0.1106, 0.5778], ["O", "4c", 0.1718, 0.9642, 0.9659], ["O", "4c", 0.1695, 0.1724, 0.835], ["O", "4c", 0.1836, 0.4923, 0.0872], ["O", "4c", 0.189, 0.7166, 0.8448], ["O", "4c", 0.2081, 0.83, 0.262], ["O", "4c", 0.2003, 0.7231, 0.6633]], "relaxed_in": "r²SCAN", "starting_structure": "a guess, made by putting other elements into another crystal's structure, and relaxing or resizing it with learned potentials"}, "ground_state": {"method": "r²SCAN", "program": "dft", "energy_above_hull_meV_per_atom": 0, "band_gap_eV": 3.43, "band_gap_with_spin_orbit_eV": 3.05, "magnetic_order": "none"}, "notes_on_the_results": {"notes": ["With 2% less and more volume (steps of 0.02 in ln V), and the shape and atoms relaxed, the pressure changes by +1.20 and −0.92 GPa, which is a bulk modulus of 53.0 GPa. Each 1% of volume changes a by 0.35%, b by 0.33% and c by 0.24%, and the angles too.", "The r²SCAN gap changes by +30 meV when squeezed and by −53 meV when stretched. Those make no single slope, as the top of the valence bands moves to another k-point when squeezed. The squeezed side alone gives a dE/d ln V of −1.50 eV and the stretched side −2.63, and neither counts as a result.", "The least direct gap changes by +53 meV when squeezed and by −53 meV when stretched, so its dE/d ln V is −2.65 eV and its dE/dP is 50.0 meV per GPa.", "The remaining notes are on the crystal's structure and ground state.", "The ground state's band edges weren't searched for again with spin–orbit coupling, so its gap with that may be too wide.", "Without spin–orbit coupling, a wide gap in r²SCAN of an oxide of Bi is typically within about 10% of the measured edge of absorption."]}, "run_times": {"this_property": ["r²SCAN relaxation in a fixed cell, 7 runs (48 atoms, 80 k-points): from 73 s (1 step) to 12 min (7 steps) on 16 vCPUs, summing to 35 min.", "r²SCAN single point with band energies, 3 runs (48 atoms): from 46 s (16 k-points, bands at 27 k-points) to 69 s (25 k-points, bands at 28 k-points) on 16 vCPUs (Intel Xeon), summing to 2.9 min.", "Together these used 10 vCPU-hours."]}}